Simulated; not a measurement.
{"formula": "CaAg6Al6", "space_group": "Immm", "property": "relaxed structure and formation energy", "method": {"name": "r²SCAN", "program": "dft", "known_error": "On alloys and other crystals with few anions or none in our tests, it missed measured formation enthalpies by 0.05 eV per atom and volumes by 1.5% on average. Its competing phases and elements may have used any of our builds. Put on one zero, their energies agreed within 0.13 meV per atom in nine of ten, but about one magnetic run in fifty ended in another state."}, "notes": ["A learned potential took the relaxation's first steps, and DFT finished it. No distortion of lower symmetry was looked for, except any that an order of spins or orbitals brings, so the crystal may be unstable against one.", "The hull is built from a list of measured and predicted phases of these elements, in the same method. Most of those were relaxed by a learned potential and then loosely by DFT, which in a few left the potential's cell as it was.", "In our tests the cohesive energies of 22 transition metals missed by 0.4 eV per atom on average, and a compound carries its elements' errors in proportion.", "The states at the Fermi level are averaged over about 0.1 eV.", "A label such as Ag1 counts that element's sites, in the structure's order.", "The formation energy is relative to fcc Ca, fcc Ag and fcc Al.", "Our list of phases has no other structure of this formula, so none was compared."], "structure": {"cell": {"a": 5.373, "b": 9.054, "c": 9.379}, "sites": [["Ca", "2a", 0, 0, 0], ["Ag", "4g", 0, 0.3385, 0], ["Ag", "4i", 0, 0, 0.346], ["Ag", "4j", 0.5, 0, 0.194], ["Al", "4h", 0, 0.2676, 0.5], ["Al", "8k", 0.25, 0.25, 0.25]], "relaxed_in": "r²SCAN", "before_relaxation": {"source": "a calculated one from the Alexandria database", "space_group": "Immm", "cell": {"a": 5.428, "b": 9.123, "c": 9.449}, "sites": [["Ca", "2a", 0, 0, 0], ["Ag", "4g", 0, 0.3372, 0], ["Ag", "4i", 0, 0, 0.3452], ["Ag", "4j", 0.5, 0, 0.1934], ["Al", "4h", 0, 0.2676, 0.5], ["Al", "8k", 0.25, 0.25, 0.25]]}}, "values": {"formation_energy_eV_per_atom": -0.156, "energy_above_hull_meV_per_atom": 12, "cohesive_energy_eV_per_atom": 3.3, "band_gap_eV": 0.0, "states_at_fermi_level_per_eV_per_atom": 0.23, "unenhanced_sommerfeld_coefficient_mJ_per_K2_per_mol_of_atoms": 0.54, "density_g_per_cm3": 6.18, "volume_Å3_per_atom": 17.55, "magnetic_order": "none", "dimensions_of_bonding": 3, "is_polar": false, "nearest_neighbours_Å": {"Ag–Al": 2.68, "Al–Al": 2.69, "Ca–Ag": 3.06}, "neighbours": {"Ca": "8 Ag (2 at 3.06, 4 at 3.24 and 2 at 3.25 Å) and 12 Al (4 at 3.41 and 8 at 3.52 Å)", "Ag1": "6 Al (4 at 2.82 and 2 at 2.85 Å), 7 Ag (1 at 2.92, 2 at 3.22 and 4 at 3.38 Å) and 1 Ca at 3.06 Å", "Ag2": "6 Al (4 at 2.78 and 2 at 2.82 Å), 7 Ag (1 at 2.89, 2 at 3.04 and 4 at 3.38 Å) and 1 Ca at 3.25 Å", "Ag3": "6 Al (4 at 2.68 and 2 at 2.78 Å), 4 Ag (2 at 3.04 and 2 at 3.22 Å) and 2 Ca at 3.24 Å", "Al1": "4 Al at 2.71 Å, 6 Ag (2 at 2.78, 2 at 2.82 and 2 at 2.85 Å) and 2 Ca at 3.41 Å [distorted icosahedron]", "Al2": "6 Ag (2 at 2.68, 2 at 2.78 and 2 at 2.82 Å), 4 Al (2 at 2.69 and 2 at 2.71 Å) and 2 Ca at 3.52 Å [icosahedron]"}, "lowest_mixture_of_other_formulas": [{"formula": "CaAg8Al4", "space_group": "I4/mmm", "share_of_atoms": 0.667, "formation_energy_eV_per_atom": -0.183, "structure_is_from": "OQMD"}, {"formula": "Al", "share_of_atoms": 0.179}, {"formula": "CaAg2Al3", "space_group": "P6/mmm", "share_of_atoms": 0.154, "formation_energy_eV_per_atom": -0.302, "structure_is_from": "Alexandria"}], "energy_above_that_mixture_meV_per_atom": 12}, "notes_on_the_results": {"notes": ["The relaxed crystal is itself among the listed phases, one from Alexandria.", "No lower state came from starting with parallel spins."]}, "run_times": {"relaxation_and_ground_state": ["The learned potential PET-MAD, first guess at the structure, which DFT may not use (13 atoms): 13 s on 4 vCPUs (AMD EPYC).", "r²SCAN single point, 4 runs (13 atoms): from 18 s (45 k-points, spin-polarised) to 34 s (160 k-points, spin-polarised, light settings) on 4 vCPUs (AMD EPYC), summing to 99 s.", "r²SCAN single point (13 atoms, 384 k-points): 10 s on 16 vCPUs (AMD EPYC).", "r²SCAN relaxation, 2 runs (13 atoms): 12 s (160 k-points, 5 steps) and 14 s (384 k-points, 4 steps) on 16 vCPUs (AMD EPYC).", "r²SCAN single point with band energies (13 atoms, 180 k-points, bands at 182 k-points): 15 s on 16 vCPUs (AMD EPYC).", "Together these used 21 vCPU-minutes."]}}